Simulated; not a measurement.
{"formula": "GdAgGe", "space_group": "P-62m", "property": "relaxed structure and ground state", "method": {"name": "optB86b-vdW", "program": "VASP 6.6.1", "in_general": "The crystal is relaxed with density functional theory in VASP, a plane-wave PAW code, using optB86b-vdW, a nonlocal van der Waals functional, with spin. DFT starts from a learned potential's guess (PET-MAD or PET-OMat) where that lies near the starting structure, and from the starting structure too where the guess goes far. A few collinear magnetic orders are tried wherever a moment survives, and the relaxation keeps the starting symmetry unless such an order lowers it. All this is at 0 K, for perfectly ordered crystals, without zero-point energy, spin–orbit coupling or a Hubbard U. VASP gives the energies, forces and stresses, and our own optimiser moves the atoms and the cell, with the stress corrected for the finite cutoff."}, "values": {"volume_Å3_per_atom": 20.85, "density_g_per_cm3": 8.96, "formation_energy_eV_per_atom": -0.683, "band_gap_eV": 0.0, "magnetic_order": "ferromagnetic", "net_spin_moment_μB_per_formula_unit": 7.02, "largest_atomic_spin_moment_μB": 6.95}, "structure": {"cell": {"a": 7.164, "c": 4.223}, "sites": [["Gd", "3f", 0.4156, 0, 0], ["Ag", "3g", 0.7499, 0, 0.5], ["Ge", "1a", 0, 0, 0], ["Ge", "2d", "1/3", "2/3", 0.5]], "relaxed_in": "optB86b-vdW", "starting_structure": "a measured one from the Crystallography Open Database", "before_relaxation": {"space_group": "P-62m", "cell": {"a": 7.165, "c": 4.234}, "sites": [["Gd", "3f", 0.4167, 0, 0], ["Ag", "3g", 0.7513, 0, 0.5], ["Ge", "1a", 0, 0, 0], ["Ge", "2d", "1/3", "2/3", 0.5]]}}, "measured": ["Measured at an unlisted temperature: a = 7.165 Å and c = 4.234 Å (Gibson et al., Journal of Alloys and Compounds, 1996; COD 1509361). The relaxed volume is 0.3% smaller. In the measured cell, the relaxed fractional coordinates put every atom within 0.01 Å of its measured place."], "notes_on_the_results": {"notes": ["Relaxed GdAgGe: space group P-62m, 9 atoms in the primitive cell, 20.85 Å³ per atom, 8.96 g/cm³", "Neighbours: Gd has 5 Ge (1 at 2.98 and 4 at 3.02 Å), 6 Ag (2 at 3.19 and 4 at 3.35 Å) and 4 Gd at 3.73 Å. Ag has 4 Ge (2 at 2.74 and 2 at 2.77 Å), 2 Ag at 3.10 Å and 6 Gd (2 at 3.19 and 4 at 3.35 Å). Ge1 has 6 Ag at 2.77 Å and 3 Gd at 2.98 Å. Ge2 has 3 Ag at 2.74 Å and 6 Gd at 3.02 Å.", "Formation energy: −0.683 eV per atom, from hcp Gd (space group P6_3/mmc, antiferromagnetic in optB86b-vdW, unlike the real metal), fcc Ag (space group Fm-3m) and Ge (space group Fd-3m).", "Magnetism: undecided, since the lowest states are too close to rank with confidence. One has opposed spins and no net moment, and the results here are for another, which is ferromagnetic, with a net moment of 7.02 μB per formula unit (μ₀M = 1.308 T). The moments within atomic spheres, whose radii are about 0.4 of each atom's shortest bond and so grow with it, are Gd 6.95, Ge2 −0.04 μB.", "No state is clearly lower than this one, of those found from nine collinear starts. On the structure relaxed from parallel spins, rougher runs with fewer k-points give the states these energies in meV per Gd, by the share of Gd–Gd pairs that are opposed: 1/3 at 3.73 Å, none at 4.22 Å and 2/3 at 5.16 Å, −1.0; parallel, 0; 2/3 at 3.73 Å, none at 4.22 Å and 2/3 at 5.16 Å, +2.1; 2/3 at 3.73 Å, none at 4.22 Å and none at 5.16 Å, +2.6. With the full k-points, and relaxed only where that promised a gain, the best other state lies 0.7 meV per Gd lower. That is within these runs' error, and here parallel spins are shown. The list leaves out further states, from +3.8 up.", "Band gap (optB86b-vdW): none, as the valence and conduction bands overlap, by at least 0.42 eV. The density of states at the Fermi level, averaged over about 0.1 eV, is 0.12 per eV per atom. Its spin polarisation is 11%, in favour of the majority spin."]}, "run_times": {"this_calculation": ["VASP, optB86b-vdW single point, 6 runs (9 atoms, spin-polarised): from 74 s (45 k-points, light settings) to 11 min (360 k-points) on 16 vCPUs, summing to 28 min.", "VASP, optB86b-vdW single point, 8 runs (18 atoms, spin-polarised): from 4.1 min (100 k-points, light settings) to 25 min (180 k-points) on 32 vCPUs, summing to 1.7 h.", "The learned potential PET-OMat, finite-difference Hessian to precondition DFT's relaxation (9 atoms): 16 s on 4 vCPUs (AMD EPYC).", "VASP, optB86b-vdW relaxation (9 atoms, 112 k-points, spin-polarised, 4 steps): 9.0 min on 16 vCPUs (Intel Xeon).", "VASP, optB86b-vdW single point with band energies (9 atoms, 360 k-points, bands at 335 k-points, spin-polarised): 33 min on 16 vCPUs (AMD EPYC).", "Together these used 75 vCPU-hours."]}}